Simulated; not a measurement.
{"formula": "Ca3Rh7Ga2", "space_group": "R-3m", "property": "optical response and colour of a metal", "method": {"name": "r²SCAN", "program": "dft", "known_error": "In our tests on 21 metals, its reflectance near 633 nm missed the measured one by 4 percentage points in the median, but by 19 to 28 in copper, TiN and AuAl₂, and in an earlier test by 38 in VN."}, "notes": ["The spectrum is that of independent particles, without local fields or spin–orbit coupling. The free electrons' damping isn't calculated, but taken as 0.1 eV. The transitions between bands are smeared by 0.1 eV, and their lifetimes, which would smooth peaks and dips, are left out.", "A reflectance is a flat surface's at normal incidence, and the colour is that of its mirror reflection in daylight. They and ε are means over polarisations. The film is free-standing and has that mean ε, and the sunlight is AM1.5G. The sphere is far smaller than the wavelength, and a value for a range is a mean over photon energy.", "The lowest plasmon is taken as the first energy at which ε₁ rises through zero with an ε₂ under 2, or under 5 if that zero is sharp. The strongest peak of energy loss can lie far higher. Over 8 eV ε₁ often grazes zero, so the plasmon can be many eV wide, and another zero could have counted. Its energy hasn't been tested against measurement."], "values": {"unscreened_plasma_energy_of_free_electrons_eV": 2.71, "least_unscreened_plasma_energy_over_polarisations_eV": 1.9, "polarisation_of_plasmon_and_onset": "across c", "lowest_plasmon_eV": 10.35, "interband_onset_eV": null, "reflectance_percent": {"450 nm": 62, "550 nm": 64, "633 nm": 68, "650 nm": 69}, "permittivity_at_633_nm": {"ε1": -13, "ε2": 21}, "interband_ε2": {"0.5 eV": 85, "0.75 eV": 66, "1 eV": 63, "1.25 eV": 53, "1.5 eV": 42, "2 eV": 21, "3 eV": 9.1, "5 eV": 6.0}, "plasmonic_quality_−ε1/ε2_at_633_nm": 0.62, "colour_CIELAB": {"L*": 84, "a*": 0, "b*": 3, "C*": 3}, "sunlight_absorbed_by_an_opaque_piece_percent": 33, "daylight_through_a_10_nm_film_percent": 21, "width_of_hyperbolic_range_eV": 0.0, "absorption_of_a_small_sphere_in_water_um2_per_um3": {"400 to 700 nm": 17, "700 to 1350 nm": 3.2}, "mean_interband_ε2_from_800_to_2500_nm": 62}, "structure": {"cell": {"a": 5.427, "c": 24.321}, "sites": [["Ca", "3a", 0, 0, 0], ["Ca", "6c", 0, 0, 0.1398], ["Rh", "3b", 0, 0, 0.5], ["Rh", "18h", 0.1647, 0.8353, 0.2524], ["Ga", "6c", 0, 0, 0.335]], "relaxed_in": "r²SCAN", "starting_structure": "a guess, made by putting other elements into another crystal's structure, and relaxing or resizing it with learned potentials"}, "ground_state": {"method": "r²SCAN", "program": "dft", "energy_above_hull_meV_per_atom": 0, "magnetic_order": "none"}, "notes_on_the_results": {"notes": ["The free electrons' plasma energy is 2.71 eV (3.0 across c and 1.9 along c). The plasmon is given for light polarised across c, where the crystal conducts best. That polarisation's ε₁ first rises through zero at 0.37 eV, but with an ε₂ of 108 that is too damped to count as a plasmon. The lowest zero that is sharp, or has little loss, is the plasmon at 10.35 eV.", "For light polarised across c, the ε₂ of the transitions between bands is already over 1 at 0.3 eV, the lowest energy that is looked at, so no onset is given. A clear window, in which it stays under 1 just above the plasmon, is looked for only where the plasmon lies under 5 eV.", "At 633 nm, depending on the polarisation, it reflects 66% across c and 73% along c, a contrast of 7 points.", "The absorption of a small sphere of it in water has no strong, clear peak between 0.5 and 5 eV, but rises to 85 μm² per μm³ by 5 eV. The sphere's plasmon needs ε₁ near −3.5 and a small ε₂.", "From 0.59 eV to 1.23 eV, ε₁ is negative for one polarisation and positive for another, and that is the widest of several such stretches. But to count as hyperbolic it has to be larger in size than ε₂ in both, and no such range is 0.05 eV wide. Within that stretch it comes nearest at 0.72 eV, where ε is −13 + 69i across c and 53 + 75i along c."]}, "run_times": {"this_property": ["r²SCAN single point with independent-particle optics (12 atoms, 320 k-points, 200 bands, k·p interpolation between the k-points): 2.7 min on 4 vCPUs (AMD EPYC)."]}}